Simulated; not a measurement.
{"formula": "LaCo5P3", "space_group": "Cmcm", "property": "vacancy", "of": {"defect": "La vacancy", "charge": 0}, "method": {"name": "r²SCAN supercell, relaxed in a fixed cell", "program": "dft", "known_error": "In 25 pure metals the vacancy's energy was 0.3 eV from the measured one on average and up to 1.1 eV off; no alloy or metallic compound was checked, and of magnetic compounds only two oxides, whose O vacancies were 0.3 and 0.9 eV too high."}, "notes": ["It is in a ferromagnetic supercell of 90 atoms that repeats every 10.7 Å.", "In the compound the chemical potential of La is at most its element's, and wherever it is lower, the vacancy costs less by as much.", "The remaining notes are on the crystal's structure and ground state.", "r²SCAN can give a metal moments that are too large, or that the real one lacks, and can choose the wrong order."], "caution": "The crystal's structure or ground state is in some doubt; see the notes after the results.", "structure": {"cell": {"a": 3.623, "b": 11.489, "c": 11.32}, "sites": [["La", "4c", 0, 0.1638, 0.25], ["Co", "4a", 0, 0, 0], ["Co", "8f", 0, 0.1968, 0.5671], ["Co", "8f", 0, 0.45, 0.1479], ["P", "4c", 0, 0.8826, 0.25], ["P", "8f", 0, 0.3817, 0.535]], "relaxed_in": "r²SCAN", "starting_structure": "a calculated one from the Materials Project"}, "values": {"formation_energy_with_its_atom_put_in_its_element_eV": 4.56, "the_same_with_no_atom_moved_eV": 4.81, "element_as": "double hcp La (space group P6_3/mmc)", "change_of_net_moment_muB": -1.8}, "ground_state": {"method": "r²SCAN", "program": "dft", "energy_above_hull_meV_per_atom": 0, "magnetic_order": "ferromagnetic"}, "notes_on_the_results": {"notes": ["Relaxing moves the nearest atoms: 7 P by 0.06 Å inwards; 14 Co by 0.01 Å outwards; 2 La by 0.12 Å inwards.", "A learned potential (PET-OMat) gave DFT its first guess, and found no other low minimum by pushing the atoms around this vacancy.", "The remaining notes are on the crystal's structure and ground state.", "Learned potentials relaxed some other structures of this formula and put them higher, and DFT didn't calculate them, so one may still be lower."]}, "run_times": {"this_property": ["The learned potential PET-OMat, relaxations of a supercell with a vacancy (89 atoms, 1 defect position): 35 s on 16 vCPUs (AMD EPYC).", "r²SCAN relaxation in a fixed cell, 2 runs (16 k-points, spin-polarised, 4 steps): 66 s (89 atoms) and 3.0 min (90 atoms) on 16 vCPUs.", "r²SCAN single point, 3 runs (spin-polarised): from 97 s (18 atoms, 640 k-points) to 16 min (89 atoms, 128 k-points) on 16 vCPUs (Intel Xeon), summing to 20 min.", "r²SCAN single point (18 atoms, 80 k-points, spin-polarised): 44 s on 4 vCPUs (Intel Xeon).", "Together these used 6.7 vCPU-hours.", "Its runs, timed or not, include those on the perfect crystal, but not any shared ones behind its element's energy."]}}